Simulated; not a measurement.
{"formula": "La2NiIr2", "space_group": "Immm", "property": "electric field gradients and quadrupole couplings", "method": {"name": "r²SCAN", "program": "our DFT code", "known_error": "These runs use's own PAW data, which differ from the ground state's."}, "notes": ["The gradients are for atoms at rest. Vzz is the tensor's principal value of largest size. A coupling is the size of eQVzz/h, for the isotope's tabulated quadrupole moment Q (Stone, IAEA, INDC(NDS)-0833, 2021).", "Spin–orbit coupling is left out, which can move the gradients at and beside Ir. In our tests it moved some heavy elements' by next to nothing, and Bi's in Bi₂Se₃ by over half."], "caution": "Some of these results are doubtful; see the notes after them.", "structure": {"cell": {"a": 4.28, "b": 5.672, "c": 8.653}, "sites": [["La", "4i", 0, 0, 0.3047], ["Ni", "2b", 0, 0.5, 0.5], ["Ir", "4g", 0, 0.242, 0]], "relaxed_in": "r²SCAN", "starting_structure": "a calculated one from the Alexandria database"}, "values": {"sites": {"La": {"Vzz_1e21_V_per_m2": 8.77, "asymmetry": 0.23, "isotope": "139La", "quadrupole_coupling_size_MHz": 43.7, "highest_NQR_line_MHz": 9.31}, "Ni": {"Vzz_1e21_V_per_m2": 1.47, "asymmetry": 0.49, "isotope": "61Ni", "quadrupole_coupling_size_MHz": 5.74, "highest_NQR_line_MHz": 2.98}, "Ir": {"Vzz_1e21_V_per_m2": 33.8, "asymmetry": 0.8, "Vzz_axis": "along c", "isotope": "191Ir", "quadrupole_coupling_size_MHz": 668, "highest_NQR_line_MHz": 368}}}, "ground_state": {"method": "r²SCAN", "program": "our DFT code", "energy_above_hull_meV_per_atom": 43, "magnetic_order": "none"}, "notes_on_the_results": {"notes": ["By Löwdin's projections in our DFT code, Ir's d orbitals hold 8.10 electrons, and dxy + dx²−y² − (dxz + dyz)/2 − dz² is −0.13, with z along the axis of Vzz. These counts move charge from anions to cations, so they compare only between sites with like neighbours, and to about 0.03 electron. A positive imbalance makes Vzz more positive, but uneven p orbitals, which aren't counted, often outweigh it.", "The gradient at Ir is less sure than the known error says.", "The gradient at Ni is less sure than the known error says. In our repeats of gradients over 0.3 × 10²¹ V/m² that passed our other checks, our DFT code's and VASP's sizes differed by over a quarter at 17 of 48 sites of Ni, against 4% of the sites of most other elements.", "At La and Ni, a coarser mesh of k-points may change the gradient by up to a quarter, or by 0.04 × 10²¹ V/m² where it is small.", "Where the asymmetry is near 1, Vzz's sign and axis say little."]}, "run_times": {"this_property": ["Our DFT code, r²SCAN single point with electric field gradients (5 atoms, 4,000 k-points): 3.1 min on 4 vCPUs (Intel Xeon).", "Our DFT code, r²SCAN single point with electric field gradients on a coarser k-mesh as a check (5 atoms, 1,944 k-points): 25 s on 4 vCPUs (Intel Xeon).", "Our DFT code, r²SCAN single point (5 atoms, 864 k-points): 25 s on 4 vCPUs (AMD EPYC).", "Together these used 16 vCPU-minutes."]}}